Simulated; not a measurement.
{"material": "amorphous Ge₂₀P₁₀Se₅₂Te₁₈", "nominal_atomic_percent": {"Ge": 20.0, "P": 10.0, "Se": 52.0, "Te": 18.0}, "how_its_cells_were_made": "A learned potential (a NEP) cooled 6 melts of about 100 atoms (starting temperature 1200 K) at 0.7 K/ps, under 0.3 GPa, and another, PET-MAD, annealed them. VASP, in r²SCAN+rVV10 without spin, then relaxed each glass's atoms and volume at 0 K. The melts were cooled under a load, which was chosen to bring six trial glasses near their measured densities. So fast a quench leaves more disorder than a real glass has, and the composition may really crystallise or unmix.", "cell": "Number 6 of 6. One cell's values scatter about the glass's.", "atoms_in_the_cell": {"Ge": 20, "P": 10, "Se": 52, "Te": 18}, "structure": {"method": "A learned potential's quench, last relaxed in r²SCAN+rVV10 by our DFT code.", "cubic_cell_side_angstrom": 14.614, "positions_angstrom": {"Ge": [[14.06, 7.02, 2.9], [6.64, 10.34, 0.02], [9.83, 1.51, 9.48], [3.16, 1.98, 12.03], [5.99, 7.81, 12.98], [2.48, 0.41, 9.46], [6.33, 6.8, 5.9], [13.93, 3.46, 4.68], [8.85, 9.35, 6.05], [11.79, 9.7, 8.59], [4.35, 5.55, 11.69], [2.8, 4.04, 4.04], [8.13, 2.05, 14.54], [12.84, 8.86, 14.47], [6.29, 3.85, 5.1], [6.46, 13.84, 0.49], [3.96, 11.68, 2.1], [2.88, 7.09, 4.62], [7.56, 1.37, 7.41], [13.13, 5.35, 14.4]], "P": [[6.63, 10.3, 10.41], [12.51, 1.23, 11.08], [9.59, 11.62, 11.11], [13.7, 0.19, 5.27], [12.26, 11.69, 4.24], [14.29, 10.4, 11.81], [12.43, 2.63, 12.84], [8.06, 5.14, 14.57], [8.24, 11.23, 3.7], [13.28, 1.61, 14.58]], "Se": [[6.81, 0.61, 13.2], [11.77, 2.89, 9.63], [9.5, 0.01, 7.65], [11.24, 11.83, 9.54], [6.79, 3.61, 1.12], [11.12, 7.72, 9.74], [4.03, 14.52, 11.19], [5.28, 10.15, 12.58], [4.44, 12.8, 4.17], [8.12, 12.11, 0.21], [11.18, 9.55, 6.29], [2.21, 5.25, 6.01], [3.48, 5.87, 2.69], [11.88, 7.05, 13.29], [4.19, 6.59, 13.85], [7.71, 11.43, 5.92], [13.96, 0.99, 7.42], [2.52, 2.0, 14.29], [14.13, 9.85, 8.18], [5.09, 3.33, 11.72], [0.98, 2.84, 3.12], [7.79, 2.72, 9.36], [4.7, 8.47, 5.33], [6.35, 6.7, 10.95], [3.49, 1.36, 7.49], [8.67, 8.96, 3.72], [6.86, 0.3, 2.52], [2.44, 5.9, 10.38], [8.14, 2.43, 5.37], [7.82, 8.29, 14.42], [12.44, 13.11, 6.1], [10.24, 12.32, 3.3], [12.25, 1.79, 4.44], [0.46, 6.07, 0.99], [4.25, 13.1, 0.22], [7.9, 7.71, 7.43], [9.76, 5.72, 1.44], [5.6, 4.91, 7.13], [10.34, 0.41, 11.52], [0.46, 9.27, 13.69], [7.11, 5.75, 3.93], [8.72, 9.48, 10.85], [12.43, 8.62, 2.2], [11.62, 0.08, 14.54], [14.15, 4.12, 12.6], [5.23, 9.69, 1.82], [12.94, 5.61, 4.51], [0.21, 3.17, 6.9], [1.67, 11.39, 1.76], [9.03, 3.72, 13.09], [4.56, 2.48, 4.18], [1.37, 2.27, 10.47]], "Te": [[0.86, 12.98, 9.04], [9.42, 0.54, 1.62], [1.12, 13.31, 3.43], [13.2, 13.14, 2.4], [4.49, 11.11, 8.08], [14.28, 7.36, 7.57], [2.74, 12.08, 6.03], [0.72, 0.15, 14.1], [11.52, 3.92, 1.29], [11.24, 10.77, 13.71], [2.38, 8.48, 10.77], [1.85, 11.63, 11.3], [13.43, 6.64, 10.05], [0.93, 8.7, 4.23], [13.22, 12.44, 12.84], [7.44, 12.6, 10.03], [5.46, 14.43, 7.14], [3.57, 8.53, 8.24]]}}, "density": {"method": "The volume that VASP's r²SCAN+rVV10 gave after the learned potential's quench.", "known_error": "It was about 4% under the measured density in 32 chalcogenide glasses and films.", "g_per_cm3": 4.34}, "thermal_conductivity": {"method": "Calculated by the harmonic theory of Allen and Feldman, in r²SCAN+rVV10 without spin, by our plane-wave PAW DFT code. That relaxed the cell's atoms again at its volume, to 0.003 eV/Å, and found its force constants by perturbation theory, at 300 eV and Γ. They were interpolated to 4×4×4 wavevectors, with the long-ranged forces of the Born charges. A mode's diffusivity sums its couplings to the others by the heat flux, and we gave that sum's delta function a Gaussian's standard deviation of 0.39 meV, which is four spacings of the lower half of the modes. The modes have Bose–Einstein statistics, and the structure is frozen at every temperature. Anharmonicity, the long free paths of sound waves, any electrons' heat and a film's interfaces are left out.", "known_error": "It usually reads low, and it failed its check on changes. For about 35 chalcogenide glasses and films at room temperature, it gave a median of about 0.75 of the measured value, and 0.6 to 1.15 for eight in ten. Most bulk selenides read about 0.7, as did Ge₂Sb₂Te₅, the best-measured film, while one laboratory's films and two Te-rich glasses mostly read high. It followed the changes among bulk Ge–Ga–Se glasses, but among like tellurides it did worse than assuming none. Other temperatures are unchecked, and many such glasses soften or crystallise below 600 K.", "at_300_k_w_per_m_k": 0.133, "along_x_y_and_z_at_300_k_w_per_m_k": [0.137, 0.142, 0.12], "by_temperature_w_per_m_k": {"100 K": 0.121, "150 K": 0.127, "200 K": 0.13, "250 K": 0.132, "300 K": 0.133, "400 K": 0.134, "500 K": 0.134, "600 K": 0.135}}, "dielectric_response": {"method": "Perturbation theory in r²SCAN+rVV10 by our DFT code, on one shifted k-point, with the ions' part from the harmonic modes at Γ. One soft mode can dominate that part in a cell.", "known_error": "These weren't checked against measurements, and defect levels in a quenched cell's gap can inflate them. In 99 chalcogenide cells the electronic constant was a median 6% above that of a method in VASP, and the static one 9%. In this cell, the program warned that the k-points may be too few for this response.", "electronic_dielectric_constant": 7.98, "static_dielectric_constant": 11.1, "mean_born_charges_e": {"Ge": 2.41, "P": 1.14, "Se": -1.23, "Te": 0.23}}, "run_times": ["r²SCAN+rVV10 relaxation, perturbation theory with a field and Allen–Feldman sums in our DFT code (100 atoms): 1,088 s on 16 vCPUs (AMD EPYC)."]}